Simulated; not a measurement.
{"formula": "Fr2ZrW3O12", "space_group": "C2", "property": "point defect", "of": {"defect": "N on O's site", "site": ["O", "4c", 0.1275, 0.6922, 0.6924]}, "method": {"name": "HSE06 supercell at one k-point, with the atoms held where r²SCAN left them after a search in PBEsol, and corrected for its size", "program": "VASP 6.6.1, with our DFT code for the band gap and the permittivities, and pydefect 0.10.1 for the correction", "known_error": "Only two deep acceptors' levels were checked, which were 0.06 and 0.13 eV deeper than measured."}, "notes": ["In such a compound of W, HSE06's gap may be too wide as well as too narrow, and the levels' depths err with it.", "The remaining notes are on the crystal's structure and ground state.", "Nearly all the compounds of Fr from which the hull is built are copies of like elements' compounds, so a missing competing phase is likelier than usual.", "In a wide-gap oxide of Ti, V, Nb, Ta, Mo or W, the gap in r²SCAN is typically 0 to 15% below the measured edge of absorption, by our tests."], "caution": "Some of these results are doubtful; see the notes after them.", "values": {"host_band_gap_eV": 4.39, "stable_charges": null, "transition_levels": [{"charges": "+3/+2", "above_valence_band_eV": 1.69, "below_conduction_band_eV": 2.7}, {"charges": "+2/-1", "above_valence_band_eV": null, "below_conduction_band_eV": null}]}, "structure": {"cell": {"a": 12.809, "b": 7.478, "c": 7.409, "beta": 124.93}, "sites": [["Fr", "4c", 0.1274, 0, 0.3775], ["Zr", "2a", 0, 0.5262, 0], ["W", "2b", 0, 0.4798, 0.5], ["W", "4c", 0.247, 0.735, 0.9796], ["O", "4c", 0.0617, 0.5257, 0.3288], ["O", "4c", 0.1214, 0.3238, 0.689], ["O", "4c", 0.1275, 0.6922, 0.6924], ["O", "4c", 0.1316, 0.3288, 0.0577], ["O", "4c", 0.1354, 0.718, 0.0659], ["O", "4c", 0.1901, 0.0125, 0.9399]], "relaxed_in": "r²SCAN", "starting_structure": "a guess, made by putting other elements into another crystal's structure, with its cell estimated from like compounds, by learned potentials and a fit to DFT's volumes"}, "ground_state": {"method": "r²SCAN", "program": "our DFT code", "energy_above_hull_meV_per_atom": 0, "magnetic_order": "none"}, "notes_on_the_results": {"notes": ["Charges from +3 to −1 were calculated, in a supercell of 72 atoms whose images lie 10.5 Å apart. There, at one mean-value k-point, away from Γ, VASP relaxed 17 defect structures with PBEsol, and then, with r²SCAN, the best at each charge that the defect held. A relaxation stops, often at its first step in the second functional, once it is predicted to gain under 4 meV more in the first or 8 meV in the second, and that gain is counted. One that runs out of steps may have up to 50 meV left. The size correction (after Kumagai and Oba) uses a static permittivity of 19 to 26 by axis. Of three sites it is on the one that is lowest at a charge of −1, by 0.02 and 0.70 eV in PBEsol. Its other charges were started only there, and on another site its levels may differ. Of the six sites that O has, only three were calculated.", "VASP then ran HSE06 on six of the defect's structures and on the perfect cell, with the atoms held. Those are the states that were stable in r²SCAN or might become so, and the hybrid hasn't tested any other charge. The valence-band top is the perfect cell's highest level, moved by r²SCAN's step from its k-point to the true top, and the gap of 4.4 eV is HSE06's by our DFT code. These values leave out spin–orbit coupling, which narrows the ground state's gap by 0.05 eV.", "The study in r²SCAN has these doubts. The closed shell at a charge of +1 came out unstable beside a stable open one, from whose structure it wasn't started. So a lower form or spin of it may have been missed, and its energy and levels aren't settled. That charge may be the lowest in mid-gap, so the energy there isn't settled. The hybrid ran only on its structures, so a level beside a charge of +1 isn't settled here either.", "As the Fermi level rises through the gap, the defect's charge seems to go from +3 to +2, then −1. (+3/+2) lies 1.69 eV above the valence-band top and 2.70 eV below the conduction-band bottom. (+2/−1) isn't settled, and came out 2.06 eV above the valence-band top and 2.32 eV below the conduction-band bottom. It takes more than one electron at once (negative U), and there the charge +1 lies 0.21 eV higher and 0 lies 0.34 eV higher.", "Counting from the valence-band top, the study from r²SCAN's energies, in the same gap, has (+3/+2) at 1.60 eV; (+2/−1) at 2.01 eV. Not all of that study's levels are settled.", "At a charge of −1, it has 2 W at 1.77 to 2.02 Å, where O had 2 W at 1.80 to 2.13 Å. At a charge of +2, with one unpaired electron and 62% of the atoms' spin on one N, it has 1 O at 1.36 Å and 1 W at 2.11 Å, where O had 2 W at 1.80 to 2.13 Å (of which 1 W is now 2.20 Å away), and lies 0.6 Å off the site, and one O atom has moved 0.9 Å towards the defect's site. At a charge of +3, it has 1 O at 1.22 Å and 1 W at 2.08 Å, where O had 2 W at 1.80 to 2.13 Å (of which 1 W is now 2.91 Å away), and lies 0.9 Å off the site, and one O atom has moved 1.0 Å off its site.", "At a charge of +3, HSE06 leaves a force of 0.7 eV/Å, net of any in the perfect cell, on an atom, so that state might gain up to some tenths of an eV by relaxing.", "No charge more positive than +3 was calculated, though it may reach one, so a level may be missing. Only the nearest neighbours are listed, so longer bonds may be left out."]}, "run_times": {"this_property": ["Our DFT code, r²SCAN single point (18 atoms, 3×3×3 k-mesh): 34 s on 4 vCPUs (Intel Xeon).", "Our DFT code, HSE06 single point with band energies (18 atoms, 16 k-points, bands at 2 k-points): 1.7 min on 16 vCPUs (Intel Xeon).", "Our DFT code, r²SCAN single point with band energies (18 atoms, 4×4×4 k-mesh, bands at 4 k-points): 93 s on 4 vCPUs (Intel Xeon).", "Our DFT code, r²SCAN DFPT Γ-point phonons, permittivity and Born charges with their ground state (18 atoms, 3×3×3 k-mesh, 4×4×4 k-mesh for the field's response in a reduced basis): 8.2 min on 16 vCPUs (AMD EPYC).", "pydefect, finite-size charge corrections, 29 runs: 1 to 4 s each on 4 vCPUs (AMD EPYC), summing to 74 s.", "Its runs, timed or not, include those on the perfect crystal, and the semilocal search for the defect's structures."]}}